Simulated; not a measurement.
{"formula": "ScHf2Zr5", "space_group": "I4/mmm", "property": "orbital make-up of the electronic states", "method": {"name": "r²SCAN, with Löwdin's projections of the states", "program": "our DFT code", "known_error": "In our tests on 61 crystals, our DFT code and VASP agreed within 0.05 eV on a centre and 1 point on a share nine times in ten, but another choice of orbitals often changes a share by 10 to 60% of itself, and typically moves a centre by 0.1 eV, or by 0.3 for an early metal's d and 0.7 for a metal's p."}, "notes": ["Our DFT code projects the states on free atoms' orbitals, made orthogonal by Löwdin's method, and our own script averages over energy, so counts and shares are approximate.", "A shell's centre is the mean energy of the middle 80% of its filled states, over all its element's atoms, and its marks are the means around their 10% and 90% points. Its count includes its share of the bonds, so a formally empty shell has one too.", "Energies are from the Fermi level, and states are counted down to −17 eV. A shell may have gaps between its marks, so its centre is a mean and needn't be a level. Weight in a distant band can pull a mark far out, and the centre too.", "Densities of states are of both spins, and are converged to about 5%, except beside narrow peaks and in dips. Those at the Fermi level are averaged over about 0.1 eV, so beside a steep edge they take in its tail.", "The rest of the states lies in shells that aren't named, such as most elements' outer s, or in no orbital, as between the atoms. Most metals' empty p shells aren't projected on, so their neighbours' counts and shares take in part of that weight.", "The d shell of Sc is wide enough to take in part of the neighbours' states, so its weight in the filled states and at the Fermi level can be too high.", "These states are calculated without spin–orbit coupling, which would split Hf 5d."], "structure": {"cell": {"a": 6.412, "c": 8.998}, "sites": [["Sc", "2a", 0, 0, 0], ["Hf", "4c", 0, 0.5, 0], ["Zr", "2b", 0, 0, 0.5], ["Zr", "8f", 0.25, 0.25, 0.25]], "relaxed_in": "r²SCAN", "starting_structure": "a calculated one from the Alexandria database"}, "values": {"filled_shells": {"Sc 3d": {"electrons_per_atom": 1.8, "centre_eV": -1.23, "lower_mark_eV": -2.7, "upper_mark_eV": -0.2}, "Hf 5d": {"electrons_per_atom": 3.0, "centre_eV": -1.36, "lower_mark_eV": -2.6, "upper_mark_eV": -0.3}, "Zr 4d": {"electrons_per_atom": 3.1, "centre_eV": -1.36, "lower_mark_eV": -2.8, "upper_mark_eV": -0.2}}, "states_at_the_fermi_level_per_eV_per_atom": 1.44, "mean_states_per_eV_per_atom_in_ranges_from_the_fermi_level": {"−1.5 to 0 eV": 1.22, "−0.3 to 0 eV": 1.47, "0 to 0.3 eV": 1.37, "0 to 1.5 eV": 1.27}, "shares_at_the_fermi_level_percent": {"Zr 4d": 56, "Hf 5d": 21, "Sc 3d": 7, "the rest": 17}, "states_at_the_fermi_level_per_eV_per_atom_of_its_element": {"Sc 3d": 0.81, "Hf 5d": 1.18, "Zr 4d": 1.28}}, "ground_state": {"method": "r²SCAN", "program": "our DFT code", "energy_above_hull_meV_per_atom": 106, "magnetic_order": "none"}, "notes_on_the_results": {"notes": ["Within 1.5 eV of the Fermi level the density of states, per eV and atom and averaged over about 0.1 eV, is highest (1.48) at −0.10 eV. Within 1.5 eV of the Fermi level it is lowest (0.99) at −0.90 eV."]}, "run_times": {"this_property": ["Our DFT code, r²SCAN single point with density of states (8 atoms, 8×8×8 k-mesh, 15×15×15 k-mesh for the density of states): 39 s on 16 vCPUs (Intel Xeon)."]}}